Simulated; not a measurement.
{"formula": "RbH2I", "space_group": "Pmmn", "property": "relaxed structure and formation energy", "method": {"name": "r²SCAN+rVV10", "program": "dft"}, "notes": ["A learned potential took the relaxation's first steps, and DFT finished it. No distortion of lower symmetry was looked for, except any that an order of spins or orbitals brings, so the crystal may be unstable against one.", "The values with spin–orbit coupling rest on a further run, with no atom moved. All the others leave it out.", "The hull is built from a list of measured and predicted phases of these elements, in the same method. Most of those were relaxed by a learned potential and then loosely by DFT, which in a few left the potential's cell as it was.", "The formation energy leaves out zero-point energy, which matters with so much hydrogen.", "The formation energy is relative to bcc Rb, H₂ molecules and solid I₂.", "Our list of phases has no other structure of this formula, so none was compared.", "The gap in r²SCAN+rVV10 is typically 20 to 30% too narrow, by our tests.", "With spin–orbit coupling a gap in r²SCAN+rVV10 is usually too narrow, so it needn't be nearer the real one than the gap without."], "values": {"formation_energy_eV_per_atom": -0.829, "energy_above_hull_meV_per_atom": 28, "cohesive_energy_eV_per_atom": 2.57, "band_gap_eV": 4.93, "gap_is_direct": true, "least_direct_gap_eV": 4.93, "density_g_per_cm3": 3.31, "volume_Å3_per_atom": 26.86, "magnetic_order": "none", "formation_energy_with_spin_orbit_eV_per_atom": -0.822, "band_gap_with_spin_orbit_eV": 4.68, "least_direct_gap_with_spin_orbit_eV": 4.68, "dimensions_of_bonding": 3, "is_polar": false, "nearest_neighbours_Å": {"H–H": 0.75, "H–I": 3.03, "Rb–H": 3.1}, "neighbours": {"Rb": "6 H (4 at 3.10 and 2 at 3.25 Å) and 5 I (1 at 3.61 and 4 at 3.72 Å) [1 more I at 4.21 Å]", "H": "1 H at 0.75 Å and 3 Rb (2 at 3.10 and 1 at 3.25 Å)", "I": "2 H at 3.03 Å (100° apart) and 5 Rb (1 at 3.61 and 4 at 3.72 Å)"}, "lowest_mixture_of_other_formulas": [{"formula": "H2", "space_group": "I4/mmm", "share_of_atoms": 0.5, "formation_energy_eV_per_atom": -0.004, "structure_is_from": "the Materials Project"}, {"formula": "RbI", "space_group": "Fm-3m", "share_of_atoms": 0.5, "formation_energy_eV_per_atom": -1.71, "structure_is_from": "the Materials Project"}], "energy_above_that_mixture_meV_per_atom": 28}, "structure": {"origin_choice": 2, "cell": {"a": 5.085, "b": 5.403, "c": 7.819}, "sites": [["Rb", "2a", 0.25, 0.25, 0.2451], ["H", "4e", 0.25, 0.6808, 0.5343], ["I", "2a", 0.25, 0.25, 0.7833]], "relaxed_in": "r²SCAN+rVV10", "before_relaxation": {"source": "a calculated one from the Alexandria database", "space_group": "Pmmn", "origin_choice": 2, "cell": {"a": 5.06, "b": 5.281, "c": 9.206}, "sites": [["Rb", "2a", 0.25, 0.25, 0.1999], ["H", "4e", 0.25, 0.6786, 0.5356], ["I", "2a", 0.25, 0.25, 0.8015]]}}, "notes_on_the_results": {"notes": ["The crystal's strongest bonds, judged by their lengths, formed layers before its relaxation, and now form a three-dimensional network. A bond that joins them, Rb–H, has shortened from 3.83 to 3.25 Å.", "No moments survive from a start with parallel spins.", "The band gap is direct, at Γ."], "on_the_method": {"known_error": "On compounds with a large volume per atom in our tests, it missed measured formation enthalpies by 0.06 eV per atom and volumes by 1.7% on average. Its competing phases and elements may have used any of our builds. Put on one zero, their energies agreed within 0.13 meV per atom in nine of ten, but about one magnetic run in fifty ended in another state."}}, "run_times": {"relaxation_and_ground_state": ["The learned potential PET-MAD, first guess at the structure, which DFT may not use (8 atoms): 9 s on 4 vCPUs (AMD EPYC).", "r²SCAN+rVV10 single point, 2 runs (8 atoms): 6 s (48 k-points, spin-polarised) and 10 s (36 k-points) on 4 vCPUs.", "r²SCAN+rVV10 relaxation, 2 runs (8 atoms): 5 s (54 k-points, 2 steps) and 11 s (48 k-points, 10 steps) on 4 vCPUs (AMD EPYC).", "r²SCAN+rVV10 relaxation (8 atoms, 200 k-points, 2 steps): 6 s on 16 vCPUs (Intel Xeon).", "r²SCAN+rVV10 single point with band energies, 2 runs (8 atoms, 54 k-points): 6 s (bands at 72 k-points) and 9 s (bands at 14 k-points) on 4 vCPUs.", "r²SCAN+rVV10+SOC single point with band energies, 2 runs (8 atoms, 36 k-points): 6 s (bands at 12 k-points) and 6 s (with a search for the band edges over many further k-points) on 16 vCPUs (Intel Xeon).", "Together these used 8.5 vCPU-minutes."]}}